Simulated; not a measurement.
{"formula": "AgMg2F5", "space_group": "Cmcm", "property": "band gap", "method": {"name": "HSE06, without phonons or spin–orbit coupling, but for the values that name the coupling", "program": "dft", "known_error": "In our tests on ten ionic halides to which it gave 4 to 6 eV, HSE06 was 1.1 to 2.6 eV narrower than the measured band gap."}, "notes": ["Coordinates of k are in the reciprocal axes of the conventional cell."], "values": {"band_gap_eV": 4.28, "gap_type": "direct", "valence_top_at": "Γ", "conduction_bottom_at": "Γ", "least_direct_gap_eV": 4.28, "band_gap_with_spin_orbit_eV": 4.23}, "structure": {"cell": {"a": 3.897, "b": 10.141, "c": 10.009}, "sites": [["Ag", "4c", 0, 0.0675, 0.25], ["Mg", "8f", 0, 0.357, 0.0604], ["F", "4c", 0, 0.308, 0.25], ["F", "8f", 0, 0.1759, 0.5348], ["F", "8f", 0, 0.4547, 0.6134]], "relaxed_in": "r²SCAN", "starting_structure": "a calculated one from the Alexandria database"}, "ground_state": {"method": "r²SCAN", "program": "dft", "energy_above_hull_meV_per_atom": 51, "band_gap_eV": 2.78, "magnetic_order": "none"}, "notes_on_the_results": {"notes": ["The valence bands are as high at the zone-boundary point k = (0, 1, 0), to within 0.01 eV.", "The gap with spin–orbit coupling is HSE06's, less the 0.05 eV that the coupling takes from the gap in r²SCAN on this structure."]}, "run_times": {"this_property": ["HSE06 single point with band energies (16 atoms, 81 k-points, bands at 4 k-points): 34 s on 16 vCPUs (AMD EPYC).", "r²SCAN+SOC single point with band energies (16 atoms, 48 k-points, with a search for the band edges over many further k-points): 15 s on 16 vCPUs (AMD EPYC).", "Together these used 13 vCPU-minutes.", "Of these, the runs added for a study of the band edges with spin–orbit coupling (methods run: r²SCAN+SOC) used 4.0 vCPU-minutes.", "A calculation may also rest on runs that weren't added for it."]}}